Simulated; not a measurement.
{"formula": "SrMg3TiN4", "space_group": "I4_1/a", "property": "point defect", "of": {"defect": "Al on Mg's site", "site": ["Mg", "16f", 0.0237, 0.4078, 0.0626]}, "method": {"name": "DD-RSH-CAM supercell at one k-point, with the atoms held where r²SCAN left them after a search in PBEsol, and corrected for its size", "program": "VASP 6.6.1, with our DFT code for the band gap and the permittivities, and pydefect 0.10.1 for the correction", "known_error": "Seventeen donors' levels were 0.19 eV from measured ones on average, but the six deeper than 0.1 eV were 0.4 off and the worst 1.7."}, "notes": ["VASP then ran DD-RSH-CAM on four of the defect's structures and on the perfect cell, with the atoms held. Those are the states that were stable in r²SCAN or might become so, and the hybrid hasn't tested any other charge. The valence-band top is the perfect cell's highest level, moved by r²SCAN's step from its k-point to the true top, and the gap of 4.1 eV is DD-RSH-CAM's by our DFT code. DD-RSH-CAM's share of exact exchange falls from 100% at short range to 19% at long range, which is the inverse of the crystal's electronic permittivity, and is half way between at 0.4 Å. Where a band edge is made of d levels whose shell isn't full, DD-RSH-CAM's gap can be far too wide: by 1 to 3 eV in the monoxides from MnO to NiO (Liu et al., 2020, J. Phys.: Condens. Matter 32, 015502). In our tests it is 0.7 eV too wide in TiO₂, whose shell is empty, and in LiCoO₂, whose cobalt has no moment, it is 6.5 eV where HSE06 gives 4.2.", "Only the nearest neighbours are listed, so longer bonds may be left out.", "The remaining notes are on the crystal's structure and ground state.", "The gap in r²SCAN is typically 20 to 30% too narrow, by our tests."], "caution": "Some of these results are doubtful; see the notes after them.", "structure": {"origin_choice": 2, "cell": {"a": 11.845, "c": 13.731}, "sites": [["Sr", "16f", 0.2446, 0.0042, 0.3155], ["Mg", "16f", 0.0158, 0.4021, 0.8177], ["Mg", "16f", 0.023, 0.4083, 0.5596], ["Mg", "16f", 0.0237, 0.4078, 0.0626], ["Ti", "16f", 0.0273, 0.4205, 0.31], ["N", "16f", 0.0631, 0.0862, 0.4276], ["N", "16f", 0.0657, 0.0787, 0.1943], ["N", "16f", 0.0758, 0.0759, 0.6864], ["N", "16f", 0.0848, 0.0837, 0.9422]], "relaxed_in": "r²SCAN", "starting_structure": "a guess, made by putting other elements into another crystal's structure, and relaxing or resizing it with learned potentials"}, "values": {"host_band_gap_eV": 4.07, "stable_charges": [1, 0, -1], "transition_levels": [{"charges": "+1/0", "above_valence_band_eV": 3.63, "below_conduction_band_eV": 0.44}, {"charges": "0/-1", "above_valence_band_eV": 3.84, "below_conduction_band_eV": 0.23}]}, "ground_state": {"method": "r²SCAN", "program": "our DFT code", "energy_above_hull_meV_per_atom": 0, "magnetic_order": "none"}, "notes_on_the_results": {"notes": ["Charges from +1 to −1 were calculated, in a supercell of 72 atoms whose images lie 10.8 Å apart. There, at one mean-value k-point, away from Γ, VASP relaxed 13 defect structures with PBEsol, and then, with r²SCAN, the best at each charge that the defect held. A relaxation stops, often at its first step in the second functional, once it is predicted to gain under 4 meV more in the first or 8 meV in the second, and that gain is counted. One that runs out of steps may have up to 50 meV left. The size correction (after Kumagai and Oba) uses a static permittivity of 15 to 22 by axis. Of three sites it is on the one that is lowest at a charge of +1, by 0.07 and 0.08 eV in PBEsol. Its other charges were started only there, and on another site its levels may differ.", "As the Fermi level rises through the gap, the defect's charge goes from +1 to 0, then −1. (+1/0) lies 3.63 eV above the valence-band top and 0.44 eV below the conduction-band bottom. (0/−1) lies 3.84 eV above the valence-band top and 0.23 eV below the conduction-band bottom.", "Counting from the valence-band top, the study from r²SCAN's energies, in HSE06's gap of 3.6 eV, has (+1/0) at 3.18 eV; (0/−1) at 3.50 eV. That puts (+1/0) 0.41 eV and (0/−1) 0.09 eV below HSE06's conduction-band bottom.", "At a charge of +1, it has 4 N at 1.91 to 1.98 Å, where Mg had 4 N at 2.06 to 2.21 Å. At a charge of 0, with one unpaired electron and 60% of the atoms' spin on four Ti and four N, it has 4 N at 1.90 to 1.98 Å, where Mg had 4 N at 2.06 to 2.21 Å. At a charge of −1, it has 4 N at 1.89 to 1.99 Å, where Mg had 4 N at 2.06 to 2.21 Å.", "The charge 0 is stable by only 0.10 eV, which is within this method's error, so it may not be stable at all."]}, "run_times": {"this_property": ["Our DFT code, r²SCAN DFPT permittivity and Born charges with their ground state (72 atoms, 16 k-points, further k-points of its own for the field's response): 98 s on 16 vCPUs (Intel Xeon).", "Our DFT code, RPA@r²SCAN dielectric matrix at one q-point with its ground state (72 atoms, 1 k-point, 4,018 empty bands, 100 eV screening cutoff): 14 min on 16 vCPUs (Intel Xeon).", "Our DFT code, DD-RSH-CAM single point (72 atoms, 2×2×2 k-mesh): 4.6 min on 32 vCPUs (Intel Xeon).", "Our DFT code, DD-RSH-CAM's screened stand-in single point with band energies (72 atoms, 2×2×2 k-mesh, bands at 2 k-points): 8.8 min on 32 vCPUs (Intel Xeon).", "Our DFT code, r²SCAN single point (72 atoms, 16 k-points): 14 s on 16 vCPUs (Intel Xeon).", "Our DFT code, HSE06 single point with band energies (72 atoms, 2×2×2 k-mesh, bands at 2 k-points): 4.5 min on 32 vCPUs (Intel Xeon).", "Our DFT code, r²SCAN single point with band energies (72 atoms, 3×3×3 k-mesh, bands at 4 k-points): 13 s on 16 vCPUs (AMD EPYC).", "Our DFT code, r²SCAN DFPT Γ-point phonons, permittivity and Born charges with their ground state (72 atoms, 16 k-points, further k-points of its own for the field's response): 10 min on 16 vCPUs (Intel Xeon).", "pydefect, finite-size charge corrections, 19 runs: 2 to 3 s each on 4 vCPUs, summing to 40 s.", "Its runs, timed or not, include those on the perfect crystal, and the semilocal search for the defect's structures."]}}